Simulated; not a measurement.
{"formula": "Tl2Hg3Te4", "space_group": "C2/c", "property": "relaxed structure and ground state", "method": {"name": "r²SCAN-L", "program": "VASP 6.6.1", "in_general": "The crystal is relaxed with density functional theory in VASP, a plane-wave PAW code, using r²SCAN-L, a meta-GGA functional that takes the density's Laplacian in place of the orbitals' kinetic energy, with spin. DFT starts from a learned potential's guess (PET-MAD or PET-OMat) where that lies near the starting structure, and from the starting structure too where the guess goes far. A few collinear magnetic orders are tried wherever a moment survives, and the relaxation keeps the starting symmetry unless such an order lowers it. All this is at 0 K, for perfectly ordered crystals, without zero-point energy, spin–orbit coupling, a Hubbard U or long-range dispersion forces. VASP gives the energies, forces and stresses, and our own optimiser moves the atoms and the cell, with the stress corrected for the finite cutoff. With moments it converges badly in VASP at these settings. In our tests on 16 small magnets a tenth of its runs failed, and only four crystals had a result after four or more hours on 16 CPUs. Four elements that it doesn't take here converged in it to energies that seem too low by over 0.1 eV per atom, and a compound could do the same.", "caveats": ["Spin–orbit coupling, which is left out, may narrow this gap. In our tests on 202 insulators with thallium, pooled over methods from PBE and r²SCAN to hybrids and G₀W₀, it took 0.15 eV off the gap in the median, and up to 1.0.", "In our tests this functional took one or more elements, which it isn't run on, to energies that seem too low by over 0.1 eV per atom. A compound could do the same."]}, "structure": {"cell": {"a": 13.134, "b": 7.461, "c": 14.316, "beta": 117.13}, "sites": [["Tl", "8f", 0.1649, 0.0885, 0.0481], ["Hg", "4e", 0, 0.1383, 0.25], ["Hg", "8f", 0.0557, 0.3779, 0.6526], ["Te", "8f", 0.1019, 0.3613, 0.4347], ["Te", "8f", 0.1832, 0.0981, 0.7643]], "relaxed_in": "r²SCAN-L", "starting_structure": "a measured one from the Crystallography Open Database", "before_relaxation": {"space_group": "C2/c", "cell": {"a": 12.648, "b": 7.357, "c": 13.701, "beta": 117.48}, "sites": [["Tl", "8f", 0.1516, 0.0912, 0.0383], ["Hg", "4e", 0, 0.1381, 0.25], ["Hg", "8f", 0.0692, 0.3858, 0.6519], ["Te", "8f", 0.1053, 0.3702, 0.4337], ["Te", "8f", 0.185, 0.0987, 0.7702]]}}, "values": {"volume_Å3_per_atom": 34.68, "density_g_per_cm3": 8.09, "formation_energy_eV_per_atom": -0.236, "band_gap_eV": 1.01, "least_direct_gap_eV": 1.01, "magnetic_order": "none"}, "measured": ["Measured at an unlisted temperature: a = 12.648 Å, b = 7.357 Å, c = 13.701 Å and β = 117.48° (Johnsen et al., Chemistry of Materials, 2011; COD 4000819). The relaxed volume is 10.4% larger. In the measured cell, the relaxed fractional coordinates put every atom within 0.19 Å of its measured place."], "notes_on_the_results": {"notes": ["Relaxed Tl₂Hg₃Te₄: space group C2/c, 18 atoms in the primitive cell, 34.68 Å³ per atom, 8.09 g/cm³", "Neighbours: Tl has 4 Te at 3.30 to 3.66 Å [TlTe₄, all to one side, with angles of 66 to 155°; 2 more Te at 4.16 to 4.18 Å]. Hg1 has 4 Te (2 at 2.88 and 2 at 2.91 Å) [HgTe₄ tetrahedron, angles 105 to 116°]. Hg2 has 4 Te (2 at 2.70, 1 at 3.44 and 1 at 3.49 Å, the nearest two 166° apart) [HgTe₄, with angles of 77 to 166°]. Te1 has 3 Hg (1 at 2.70, 1 at 2.88 and 1 at 3.44 Å, the nearest two 93° apart) and 2 Tl at 3.41 and 3.66 Å. Te2 has 3 Hg (1 at 2.70, 1 at 2.91 and 1 at 3.49 Å, the nearest two 99° apart) and 2 Tl at 3.30 and 3.43 Å. The shortest Hg–Hg distance is 3.69 Å, Tl–Hg 3.70 Å and Tl–Tl 3.94 Å.", "DFT ends in this structure from the starting structure.", "Formation energy: −0.236 eV per atom, from hcp Tl (space group P6_3/mmc), fcc Hg (space group Fm-3m, not its usual form) and trigonal Te (space group P3_121).", "Magnetism: no moments survive from a start with parallel spins.", "Band gap (r²SCAN-L): 1.01 eV, direct, at Γ. Spin–orbit coupling, which is left out, may narrow this gap. In our tests on 202 insulators with thallium, pooled over methods from PBE and r²SCAN to hybrids and G₀W₀, it took 0.15 eV off the gap in the median, and up to 1.0."]}, "run_times": {"this_calculation": ["VASP, r²SCAN-L single point, 2 runs (18 atoms, 15 k-points, spin-polarised, light settings): 6.5 to 14 min each on 16 vCPUs (AMD EPYC).", "The learned potential PET-OMat, finite-difference Hessian to precondition DFT's relaxation, 4 runs (18 atoms): 10 to 12 s each on 4 vCPUs (AMD EPYC), summing to 44 s.", "VASP, r²SCAN-L relaxation, with its SCF unconverged, 2 runs (18 atoms, 15 k-points): 65 to 75 min each on 16 vCPUs.", "VASP, check of an input that wasn't run, unfinished: 2 s on 16 vCPUs (AMD EPYC).", "VASP, r²SCAN-L relaxation, 2 runs (18 atoms, 15 k-points): 44 min (8 steps) and 54 min (3 steps) on 16 vCPUs (AMD EPYC).", "VASP, r²SCAN-L relaxation (18 atoms, 48 k-points, 3 steps): 42 min on 32 vCPUs (Intel Xeon).", "VASP, r²SCAN-L single point with band energies (18 atoms, 15 k-points, bands at 59 k-points): 33 min on 16 vCPUs (AMD EPYC).", "Together these used 100 vCPU-hours."]}}